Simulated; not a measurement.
{"formula": "Ag2F3", "space_group": "C2/c", "property": "band gap and magnetic moments under pressure", "method": {"name": "r²SCAN, from cells of slightly less and more volume with the shape and atoms relaxed, at 0 K", "program": "dft", "known_error": "In our tests of r²SCAN on nine mostly stiff crystals without moments, the gap's dE/d ln V was on average 1.0 eV from the measured one and its dE/dP 7 meV per GPa, though a soft crystal's error per GPa can be many times that, and those tests say nothing of a magnet's slopes."}, "notes": ["The remaining notes are on the crystal's structure and ground state.", "r²SCAN can choose the wrong magnetic order, or give one to a crystal that really has none."], "caution": "The crystal's structure or ground state is in some doubt; see the notes after the results.", "values": {"gap_slope_with_pressure_meV_per_GPa": -47.7, "gap_slope_with_log_volume_eV": 1.95, "least_direct_gap_slope_with_log_volume_eV": 1.06, "log_moment_slope_with_log_volume": -0.24, "hydrostatic_bulk_modulus_GPa": 41.0}, "structure": {"cell": {"a": 9.516, "b": 6.348, "c": 5.75, "beta": 122.71}, "sites": [["Ag", "4c", 0.25, 0.25, 0], ["Ag", "4e", 0, 0.2432, 0.25], ["F", "4e", 0, 0.864, 0.25], ["F", "8f", 0.2056, 0.4061, 0.6472]], "relaxed_in": "r²SCAN", "starting_structure": "a calculated one from the Open Quantum Materials Database"}, "ground_state": {"method": "r²SCAN", "program": "dft", "energy_above_hull_meV_per_atom": 18, "band_gap_eV": 0.6, "magnetic_order": "antiferromagnetic", "kind_of_order_is_decided_in_this_method": false}, "notes_on_the_results": {"notes": ["With 2% less and more volume (steps of 0.02 in ln V), and the shape and atoms relaxed, in the same magnetic order, the pressure changes by +0.83 and −0.81 GPa, which is a bulk modulus of 41.0 GPa. Each 1% of volume changes a by 0.97%, b by −0.03% and c by 0.69%, and the angles too.", "The r²SCAN gap changes by −40 meV when squeezed and by +38 meV when stretched, so dE/d ln V is 1.95 eV and dE/dP is −47.7 meV per GPa.", "The least direct gap changes by −22 meV when squeezed and by +21 meV when stretched, so its dE/d ln V is 1.06 eV and its dE/dP is −25.8 meV per GPa.", "The integral of the spin density's size, which is 0.17 μB per atom, changes by +0.44% when squeezed and by −0.50% when stretched, so d ln m/d ln V is −0.24.", "The remaining notes are on the crystal's structure and ground state.", "The crystal's relaxation began in space group R-3c with 10 atoms in the primitive cell, and didn't keep that symmetry.", "The magnetic order is undecided, since the states that were compared may fill their orbitals differently.", "Against the structure on which the magnetic orders were first compared, the lowest one's relaxation strains the crystal by up to 4.6% and shifts atoms by up to 0.24 Å.", "Without a U, the gap in r²SCAN of a compound with moments on an open d shell can be several times too narrow."]}, "run_times": {"this_property": ["r²SCAN relaxation in a fixed cell, 9 runs (20 atoms, 126 k-points, spin-polarised): from 30 s (3 steps) to 55 s (5 steps) on 16 vCPUs (AMD EPYC), summing to 6.8 min.", "r²SCAN single point with band energies, 3 runs (20 atoms, 126 k-points, bands at 57 k-points, spin-polarised): 23 to 26 s each on 16 vCPUs (AMD EPYC), summing to 74 s.", "Together these used 2.2 vCPU-hours."]}}